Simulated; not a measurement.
{"series": "Core levels of the products of the adsorption of the hydrides of Si, P, S and Cl on bare Pt(111)", "what_changes": "the element", "about": "These values are gathered from the members' own records, and the series may have further members that aren't given here. A pair of members is compared in the methods that have both. The methods disagree on it if two put it in opposite orders, each by more than any stated margin, and it's otherwise too close to tell if one is within that margin. Signs are counted likewise. A percentage is null where the mean size is within the margin. Agreement between methods doesn't show that they're right.", "quantities": [{"quantity": "shift of the named atom's line from the free molecule's, in eV", "methods_and_checks": ["Plane-wave PAW DFT in VASP 6.6.1, as the difference of total energies with and without a core hole, corrected on a surface for the hole's periodic images. Each functional takes the same structure, which r²SCAN+rVV10 in our DFT code relaxed, mostly from a learned potential's proposal. Each element's binding energies are tied to one measured line, so the functionals' agreement on their size shows little, and it's their changes between members that test them. The runs have a frozen core, and on our test molecules r²SCAN's 2p shifts of Al, Si, P and S were on average 6 to 7% larger than all-electron PySCF's, by up to 0.6 eV, and some metals' were off by as large a share or more. A small shift whose initial- and final-state parts nearly cancel can be off by a larger one. A member with unlike atoms of an element gives the sort that its note names. Unless the quantity names an element, that atom can be of another element from one member to the next, as the one that binds comes first. Outside metals each face has its own zero, its vacuum level, so a change of binding energy between faces includes that of their potentials, and spectra wouldn't show it as it stands. Members can differ in their site and coverage, and their own records have the known errors."], "members": [{"member": "SiH4", "note": "2p3/2 of Si in SiH, bonded to H, and to 3 Pt of the surface; counted from free SiH4's Si bonded to 4 H; its sort is unchecked against measurements", "r²SCAN": -1.64, "RPBE": -1.87, "PBEsol": -1.48}, {"member": "HCl", "note": "2p3/2 of Cl, bonded to 3 Pt of the surface; counted from free HCl's Cl bonded to H", "r²SCAN": -3.15, "RPBE": -3.31, "PBEsol": -2.96}], "agreement": {"margin": 0.1, "all methods": {"on_each_member's_sign": {"agree": 2, "disagree": 0}, "on_each_pair's_order": {"agree": 1, "disagree": 0}}, "RPBE against r²SCAN": {"on_each_member's_sign": {"agree": 2, "disagree": 0}, "on_each_pair's_order": {"agree": 1, "disagree": 0}, "mean_difference": -0.195, "mean_absolute_difference_as_percent_of_the_mean_size": 8.1, "mean_absolute_difference_in_changes_between_members_as_percent_of_their_mean_size": 4.6}, "PBEsol against r²SCAN": {"on_each_member's_sign": {"agree": 2, "disagree": 0}, "on_each_pair's_order": {"agree": 1, "disagree": 0}, "mean_difference": 0.175, "mean_absolute_difference_as_percent_of_the_mean_size": 7.3, "mean_absolute_difference_in_changes_between_members_as_percent_of_their_mean_size": 2.0}}}, {"quantity": "shift from the substrate's own line, of a surface atom that the species has changed, in eV", "methods_and_checks": ["Plane-wave PAW DFT in VASP 6.6.1, as the difference of total energies with and without a core hole, corrected on a surface for the hole's periodic images. Each functional takes the same structure, which r²SCAN+rVV10 in our DFT code relaxed, mostly from a learned potential's proposal. Each element's binding energies are tied to one measured line, so the functionals' agreement on their size shows little, and it's their changes between members that test them. The runs have a frozen core, and on our test molecules r²SCAN's 2p shifts of Al, Si, P and S were on average 6 to 7% larger than all-electron PySCF's, by up to 0.6 eV, and some metals' were off by as large a share or more. A small shift whose initial- and final-state parts nearly cancel can be off by a larger one. A member with unlike atoms of an element gives the sort that its note names. Unless the quantity names an element, that atom can be of another element from one member to the next, as the one that binds comes first. Outside metals each face has its own zero, its vacuum level, so a change of binding energy between faces includes that of their potentials, and spectra wouldn't show it as it stands. Members can differ in their site and coverage, and their own records have the known errors."], "members": [{"member": "SiH4", "note": "4f7/2 of surface Pt bonded to 9 Pt, and to Si of the species; its sort is unchecked against measurements", "r²SCAN": 0.43, "RPBE": 0.36, "PBEsol": 0.32}, {"member": "HCl", "note": "4f7/2 of surface Pt bonded to 9 Pt, and to Cl of the species", "r²SCAN": -0.08, "RPBE": -0.12, "PBEsol": -0.11}], "agreement": {"margin": 0.1, "all methods": {"on_each_member's_sign": {"agree": 1, "disagree": 0, "too_close_to_tell": 1}, "on_each_pair's_order": {"agree": 1, "disagree": 0}}, "RPBE against r²SCAN": {"on_each_member's_sign": {"agree": 1, "disagree": 0, "too_close_to_tell": 1}, "on_each_pair's_order": {"agree": 1, "disagree": 0}, "mean_difference": -0.055, "mean_absolute_difference_as_percent_of_the_mean_size": 21.6, "mean_absolute_difference_in_changes_between_members_as_percent_of_their_mean_size": 5.9}, "PBEsol against r²SCAN": {"on_each_member's_sign": {"agree": 1, "disagree": 0, "too_close_to_tell": 1}, "on_each_pair's_order": {"agree": 1, "disagree": 0}, "mean_difference": -0.07, "mean_absolute_difference_as_percent_of_the_mean_size": 27.5, "mean_absolute_difference_in_changes_between_members_as_percent_of_their_mean_size": 15.7}}}]}